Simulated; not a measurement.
{"formula": "AgGeTaO5", "space_group": "C2/c", "property": "surface energy and band edges", "of": {"face": "(1 1 -1)", "terminations": ["O, with O at 0.19 Å, O at 0.40 Å and Ge at 0.80 Å beneath it as cut", "O, with O at 0.17 Å and Ag at 0.72 Å beneath it as cut"]}, "method": {"name": "r²SCAN on a slab", "program": "dft"}, "notes": ["The cut breaks 9.5 Ag–O (2.54 to 2.74 Å), 4.8 Ta–O (1.95 to 1.98 Å) and 2.4 Ge–O (1.75 Å) bonds per nm², for the two new faces together.", "The slab's two sides differ, so its energy and stress are their means, and any pair of numbers is in the order of the terminations.", "The slab is bare and stoichiometric. A learned potential (PET-OMat) chose its cut and starting positions, from which r²SCAN relaxed it, with its middle held.", "The values leave out spin–orbit coupling.", "The remaining notes are on the crystal's structure and ground state.", "r²SCAN puts Cu's and Ag's filled d levels too high, so such a compound's gap is typically 0.8 to 1.5 eV too narrow, and can close."], "caution": "Some of these results are doubtful; see the notes after them.", "values": {"mean_surface_energy_J_per_m2": null, "ionisation_energy_eV": null, "electron_affinity_eV": null}, "structure": {"cell": {"a": 6.909, "b": 9.01, "c": 7.466, "beta": 115.14}, "sites": [["Ag", "4e", 0, 0.3285, 0.25], ["Ge", "4e", 0, 0.6841, 0.25], ["Ta", "4a", 0, 0, 0], ["O", "4e", 0, 0.0629, 0.25], ["O", "8f", 0.0953, 0.2036, 0.6129], ["O", "8f", 0.199, 0.4345, 0.9091]], "relaxed_in": "r²SCAN", "starting_structure": "a calculated one from the Open Quantum Materials Database", "slab": {"atoms": 96, "thickness_A": 15.1, "surface_cell": {"a": 7.72, "b": 11.35, "gamma": 107.1}}}, "ground_state": {"method": "r²SCAN", "program": "dft", "energy_above_hull_meV_per_atom": 9, "magnetic_order": "none"}, "notes_on_the_results": {"notes": ["More than 3.5 Å below the face, neighbouring atoms move 0.5 Å against each other as the slab relaxes, so it may no longer be a piece of this crystal. So its figures are unreliable, and none is given as a value."], "on_the_method": {"known_error": "None applies, since it gives no value."}}, "run_times": {"this_property": ["The learned potential PET-OMat, first guess at the structure, which DFT may not use (16 atoms): 11 s on 4 vCPUs (AMD EPYC).", "The learned potential PET-OMat, screening and relaxations of candidate slabs, 3 runs (at most 128 atoms): from 3.6 min (1 face) to 19 min (15 faces) on 16 vCPUs (AMD EPYC), summing to 28 min.", "r²SCAN relaxation in a fixed cell, 8 runs (cell with vacuum): from 26 s (48 atoms, 9 k-points, 8 steps) to 3.6 min (96 atoms, 20 k-points, 5 steps) on 16 vCPUs (AMD EPYC), summing to 10 min.", "r²SCAN single point, 16 runs: from 8 s (32 atoms, 30 k-points) to 5.6 min (128 atoms, 35 k-points, cell with vacuum) on 16 vCPUs (AMD EPYC), summing to 19 min.", "r²SCAN single point, 3 runs: from 14 s (16 atoms, 60 k-points) to 21 s (32 atoms, 36 k-points) on 4 vCPUs (AMD EPYC), summing to 50 s.", "r²SCAN single point with band energies, 3 runs (cell with vacuum): from 53 s to 2.1 min (both of those: 64 atoms, 12 k-points, bands at 29 k-points) on 16 vCPUs, summing to 4.8 min.", "r²SCAN single point with band energies, 2 runs (16 atoms, 45 k-points, bands at 1 k-point): 9 to 11 s each on 4 vCPUs (AMD EPYC).", "HSE06 single point with band energies (16 atoms, 45 k-points, bands at 2 k-points): 15 s on 16 vCPUs (AMD EPYC).", "HSE06 single point, 2 runs (cell with vacuum): 67 s (48 atoms, 6 k-points) and 78 s (64 atoms, 4 k-points) on 16 vCPUs (AMD EPYC).", "Together these used 17 vCPU-hours.", "These runs were for 5 cuts of its faces together."]}}